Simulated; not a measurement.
{"formula": "Sr6Sn2N", "space_group": "Fm-3m", "property": "electric field gradients and quadrupole couplings", "method": {"name": "r²SCAN", "program": "dft", "known_error": "In our tests on 74 crystals, none a known magnet or with a U, 83 quadrupole couplings lay typically 10% from the measured ones, but small ones can be far off, and in four salts with nearly degenerate d orbitals Fe's Mössbauer splittings were mostly 1.6 to 3 times too large."}, "notes": ["The gradients are for atoms at rest. Vzz is the tensor's principal value of largest size. A coupling is the size of eQVzz/h, for the isotope's tabulated quadrupole moment Q (Stone, IAEA, INDC(NDS)-0833, 2021).", "Spin–orbit coupling is left out, which can move the gradients at and beside Sn. In our tests it moved some heavy elements' by next to nothing, and Bi's in Bi₂Se₃ by over half.", "The gradients are those of the magnetic state, whose order, uneven filling of the orbitals or slight distortion can give a site a gradient or an asymmetry that the structure's symmetry forbids. Where it makes a site's atoms differ, the largest is given. An NQR line leaves out the hyperfine field of that order, which would split it.", "The remaining notes are on the crystal's structure and ground state.", "r²SCAN can choose the wrong magnetic order, or give one to a crystal that really has none."], "caution": "The crystal's structure or ground state is in some doubt; see the notes after the results.", "values": {"sites": {"Sr": {"Vzz_1e21_V_per_m2": -4.28, "asymmetry": 0.0, "Vzz_axis": "along ⟨100⟩ (towards a neighbouring N)", "isotope": "87Sr", "quadrupole_coupling_size_MHz": 31.6, "highest_NQR_line_MHz": 5.26}, "Sn": {"Vzz_1e21_V_per_m2": 0.0}, "N": {"Vzz_1e21_V_per_m2": 0.0}}}, "structure": {"cell": {"a": 10.568}, "sites": [["Sr", "24e", 0.2391, 0, 0], ["Sn", "8c", 0.25, 0.25, 0.25], ["N", "4a", 0, 0, 0]], "relaxed_in": "r²SCAN", "starting_structure": "a calculated one from the Alexandria database"}, "ground_state": {"method": "r²SCAN", "program": "dft", "energy_above_hull_meV_per_atom": 0, "magnetic_order": "ferromagnetic", "kind_of_order_is_decided_in_this_method": false}, "notes_on_the_results": {"notes": ["Among the atoms of Sr, Vzz lies along 3 different directions.", "The remaining notes are on the crystal's structure and ground state.", "In r²SCAN, a gap as narrow as this crystal's is often half the real one, or less."]}, "run_times": {"this_property": ["r²SCAN single point with electric field gradients, 2 runs (9 atoms, spin-polarised): 20 s (9×9×9 k-mesh) and 23 s (11×11×11 k-mesh) on 16 vCPUs (AMD EPYC)."]}}